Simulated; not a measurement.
{"formula": "Sr5TeSe4", "space_group": "I4/m", "property": "spin–orbit splittings at the band edges", "method": {"name": "r²SCAN with spin–orbit coupling", "program": "dft", "known_error": "In our tests on 11 semiconductors with no atom heavier than tellurium, r²SCAN's split-off energies were typically 5% under the measured ones (in Carrier and Wei, arXiv:cond-mat/0403409), while its gaps are usually too narrow, and its spin splittings have had only one test against measurement (Sakano et al., arXiv:1205.3005)."}, "notes": ["The bands, and so the gap, were made self-consistent with spin–orbit coupling, with no atom moved.", "The crystal has an inversion, which with time reversal keeps every level twofold, so no band's spins are split.", "Coordinates of k are in the reciprocal axes of the conventional cell.", "The remaining notes are on the crystal's structure and ground state.", "The gap in r²SCAN+rVV10 is typically 20 to 30% too narrow, by our tests.", "With spin–orbit coupling a gap in r²SCAN+rVV10 is usually too narrow, so it needn't be nearer the real one than the gap without."], "values": {"r²SCAN_gap_without_the_coupling_eV": 2.49, "r²SCAN_gap_with_the_coupling_eV": 2.32, "valence_top_at": "Γ", "conduction_bottom_at": "zone-boundary point k = (0.5, 0.5, 0)", "valence_split_off_energy_eV": 0.53, "valence_spin_splitting_meV": 0, "valence_spin_splitting_coefficient_α_eV_Å": 0, "conduction_spin_splitting_meV": 0, "conduction_spin_splitting_coefficient_α_eV_Å": 0}, "structure": {"cell": {"a": 10.001, "c": 6.344}, "sites": [["Sr", "2a", 0, 0, 0], ["Sr", "8h", 0.1907, 0.3953, 0], ["Te", "2b", 0, 0, 0.5], ["Se", "8h", 0.1025, 0.6991, 0]], "relaxed_in": "r²SCAN+rVV10", "starting_structure": "a calculated one from the Alexandria database"}, "ground_state": {"method": "r²SCAN+rVV10", "program": "dft", "energy_above_hull_meV_per_atom": 18, "magnetic_order": "none"}, "notes_on_the_results": {"notes": ["Without the coupling, the valence edge at Γ has three levels within 11 meV. With it, the second pair of levels there lies 5.8 meV lower than the first, and the third 530 meV lower. That fits one threefold level which the crystal field has split, with a split-off energy of 527 meV, though the levels' orbitals weren't examined.", "Without the coupling, the conduction edge isn't a threefold level that lies clear of the other bands, so it gets no split-off energy."]}, "run_times": {"this_property": ["r²SCAN single point, 2 runs (10 atoms): 12 s (32 k-points) and 21 s (160 k-points) on 4 vCPUs (AMD EPYC).", "r²SCAN single point with band energies, 3 runs (10 atoms, 32 k-points): from 14 s (bands at 11 k-points) to 21 s (bands at 37 k-points) on 4 vCPUs (AMD EPYC), summing to 50 s.", "r²SCAN+SOC single point with band energies (10 atoms, 32 k-points, with a search for the band edges over many further k-points): 15 s on 16 vCPUs (AMD EPYC).", "Together these used 9.5 vCPU-minutes."]}}